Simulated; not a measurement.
{"formula": "Cs2LiIrH6", "space_group": "P-3m1", "property": "refractive index and optical absorption", "method": {"name": "r²SCAN by independent particles, moved to HSE06's gap, without excitons, local fields, phonons or spin–orbit coupling", "program": "dft", "known_error": "In our tests on 54 crystals with direct gaps over 1.2 eV, it missed the refractive index measured below the gap by 3% on average, while Abbe numbers were about a quarter too high, and absorption near the edge was often only half the measured."}, "notes": ["If p, d or f levels of Ir form a band edge, spin–orbit coupling mixes them, which can brighten a weak or forbidden transition, though not one that parity forbids.", "If this gap lies between the filled and the empty d levels of Ir, excitations within that shell can absorb light far below it.", "The onsets share the error of HSE06's gap. In our tests on nine compounds of Pd, Pt or Ir without moments, none an oxide, fluoride or chloride, HSE06 missed the measured gap by 0.3 eV on average, either way.", "The remaining notes are on the crystal's structure and ground state.", "The gap in r²SCAN is typically 20 to 30% too narrow, by our tests.", "With spin–orbit coupling a gap in r²SCAN is usually too narrow, so it needn't be nearer the real one than the gap without."], "caution": "Some of these results are doubtful; see the notes after them.", "structure": {"cell": {"a": 6.267, "c": 4.943}, "sites": [["Cs", "2d", "1/3", "2/3", 0.24], ["Li", "1a", 0, 0, 0], ["Ir", "1b", 0, 0, 0.5], ["H", "6i", 0.1266, 0.8734, 0.6962]], "relaxed_in": "r²SCAN", "starting_structure": "a calculated one from the Alexandria database"}, "values": {"refractive_index_at_long_wavelengths": 1.8, "electronic_permittivity": 3.24, "refractive_index_at_589_nm": 1.84, "refractive_index_at_589_nm_by_polarisation": {"across c": 1.83, "along c": 1.84}, "birefringence_at_long_wavelengths": 0.007, "birefringence_at_589_nm": 0.009, "abbe_number": 29, "onset_of_direct_absorption_at_1_per_μm_eV": 4.77, "onset_above_band_gap_eV": 0.32, "onset_of_direct_absorption_at_10_per_μm_eV": 5.74, "direct_absorption_at_589_nm_per_μm": 0, "efficiency_of_an_ideal_solar_cell_0.5_μm_thick_by_direct_absorption_percent": 0.0}, "ground_state": {"method": "r²SCAN", "program": "dft", "energy_above_hull_meV_per_atom": 0, "magnetic_order": "none"}, "notes_on_the_results": {"notes": ["Every transition is moved up by 0.95 eV, which makes the least direct gap 4.49 eV, as in HSE06. The band gap in HSE06 is 4.45 eV, and without phonons nothing is absorbed between the two.", "The transition across r²SCAN's least direct gap, at M, is forbidden or nearly so: its Kane energy 2|p|²/m is under 0.01 eV. The first transition at that point whose mean Kane energy is 1 eV or more lies 1.15 eV higher.", "The polarisations' onsets lie close together: their spread, from where one reaches 1 per μm to where all do, is 0.01 eV.", "Up to 11 eV, the mean ε₂, smoothed by 0.1 eV, has peaks of 0.33 at 5.1 eV, 6.3 at 6.2 eV, 5.9 at 6.9 eV and 2.9 at 10.8 eV.", "Spin–orbit coupling, which is left out, narrows the least direct gap by 0.30 eV, and may move the onsets by as much."]}, "run_times": {"this_property": ["HSE06 single point with band energies (10 atoms, 36 k-points, bands at 2 k-points): 10 s on 16 vCPUs (AMD EPYC).", "r²SCAN single point with independent-particle optics (10 atoms, 150 k-points, 62 bands, k·p interpolation between the k-points): 43 s on 4 vCPUs (AMD EPYC).", "r²SCAN single point with independent-particle optics (10 atoms, 150 k-points, 1 k-point for the optics, 25 empty bands): 11 s on 4 vCPUs (AMD EPYC).", "Together these used 6.3 vCPU-minutes."]}}